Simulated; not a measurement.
{"formula": "Mg2FeIrO6", "space_group": "R3", "property": "magnetocrystalline anisotropy and orbital moments", "method": {"name": "r²SCAN with spin–orbit coupling, by second variation with a local stand-in for r²SCAN's exchange–correlation kernel in the spins' response", "program": "dft", "known_error": "On 20 ferromagnetic metals in our tests, given their measured structures and orders, it had the measured easy direction for 15 and the anisotropy constant within a factor of two for 10, but another order can reverse its sign."}, "notes": ["These values belong to the calculated collinear order, which may well not be the real one, and another order would have others.", "The finest k-mesh has 3,584 points, with 68 empty bands and a smearing of 0.1 eV.", "An element's sites are numbered as they come in the structure.", "The remaining notes are on the crystal's structure and ground state.", "The magnetic orders were compared without spin–orbit coupling, which is strong on Ir, and can change which is lowest.", "r²SCAN+U can choose the wrong magnetic order, or give one to a crystal that really has none."], "caution": "The crystal's structure or ground state is in some doubt; see the notes after the results.", "values": {"anisotropy_constant_MJ_per_m3": null}, "structure": {"cell": {"a": 5.106, "c": 13.697}, "sites": [["Mg", "3a", 0, 0, 0], ["Mg", "3a", 0, 0, 0.4951], ["Fe", "3a", 0, 0, 0.2091], ["Ir", "3a", 0, 0, 0.6997], ["O", "9b", 0.0382, 0.3471, 0.7714], ["O", "9b", 0.0396, 0.6816, 0.2732]], "relaxed_in": "r²SCAN+U (U = 2.5 eV on Fe)", "starting_structure": "a calculated one from the Alexandria database"}, "ground_state": {"method": "r²SCAN+U", "program": "dft", "energy_above_hull_meV_per_atom": 64, "magnetic_order": "ferrimagnetic", "kind_of_order_is_decided_in_this_method": false}, "notes_on_the_results": {"notes": ["None of the figures below is given as a value, since it is an oxide or a halide that comes out as a metal, which is often false and then spoils the anisotropy.", "Spin–orbit coupling is added to the collinear state by second variation. In r²SCAN the spin moments within atomic spheres are Fe 3.69; Ir −0.66; O1 −0.01, −0.05 and −0.16; O2 0.10 and 0.05 μB. This calculation leaves out the U, so its moments and gap differ from the ground state's. The net spin moment gives μ₀M = 0.34 T. The magnetic atoms are taken to be those of Fe and Ir.", "The easiest direction comes out as [0.35 1 −0.51]. Spins along [1 0.34 0.04] cost 2.93 meV per magnetic atom more, and along [0.13 1 0.22], the hardest, 31.28. The barrier between the first two is K = 9.11 MJ/m³, to within about 1.52 from the k-points and their smearing. The order has less symmetry than the crystal, and these directions are for one of its domains.", "Orbital moments within atomic spheres, in second variation, with the spins along [0.35 1 −0.51] and then along [1 0.34 0.04], and positive where parallel to the atom's spin: Fe 0.030 and 0.030; Ir 0.243 and 0.211; O1 0.023 and 0.023; O2 −0.012 and −0.009 μB.", "In the calculated order, spins are opposed in all of the Fe–Ir pairs at 3.65 Å and in all at 3.81 Å. The real crystal's pattern can be another.", "The remaining notes are on the crystal's structure and ground state.", "The magnetic order is undecided, since the states that were compared may fill their orbitals differently.", "A distortion to a lower symmetry strains the crystal by up to 0.6% and shifts atoms by up to 0.04 Å, which is averaged out in the structure that is given.", "The crystal comes out as a metal with its U, which suits insulators: a U favours moments, and an order of charges or orbitals that would open a gap can be missed."]}, "run_times": {"this_property": ["r²SCAN single point with force-theorem magnetic anisotropy, 2 runs (10 atoms, 448 k-points, spin-polarised): 1.8 min and 5.9 min (3,584-point k-mesh for the non-self-consistent bands) on 16 vCPUs (AMD EPYC).", "pymatgen, Ewald sums of magnetic dipoles: 1 s on 4 vCPUs (AMD EPYC).", "Together these used 2.0 vCPU-hours."]}}